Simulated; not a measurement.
{"formula": "Zn3ScGaO6", "space_group": "R3m", "property": "lattice thermal conductivity", "of": {"temperature_K": 600}, "method": {"name": "the phonons' Boltzmann equation with three-phonon, four-phonon and isotope scattering, and wave-like tunnelling between branches, on forces from r²SCAN", "program": "The DFT code, phono3py 4.13 and FourPhonon 1.3, with our own scripts for the force constants", "known_error": "In our test of r²SCAN near 300 K on 44 crystals that are bonded in three dimensions, it lay typically 13% above single crystals' measured values and 50% above polycrystals', and one in ten was off by a factor of 2."}, "notes": ["The crystal is taken as perfectly ordered, and any mixing of its elements on one kind of site, as in a solid solution, would usually lower the conductivity, and greatly if their masses differ widely.", "The conductivity is a mean over directions, for the perfect lattice as it is at 0 K, whether or not that survives to this temperature.", "The force constants were fitted to the forces in 128 randomly displaced supercells, with Born charges found by perturbation theory with r²SCAN.", "The strongest bonds set the cubic forces' share, which says little of a loosely held atom.", "The carriers' medians are weighted by the heat that each mode carries, and that of the free path needn't be the product of the other two. These medians follow whichever modes still carry the heat, so more scattering can raise them.", "The carriers' speed along a direction is only its part that way, and the figures that name no direction are of the mean.", "Branches are counted from the lowest at each wavevector.", "The phonons' mesh has 867 wavevectors, and a listed mode's share of the heat is that of all its equivalent wavevectors together. The modes nearest Γ also stand for the longer waves that the mesh misses, so their shares, and those of the lowest frequencies, depend on the mesh.", "Tunnelling between branches is in the conductivity, and is left out of the shares of the heat and of the medians.", "An element's sites are numbered in the order in which the structure lists them.", "Wavevectors q are in the reciprocal axes of the conventional cell.", "The remaining notes are on the crystal's structure and ground state.", "The gap of an oxide of Zn, Cd, In or tetravalent Sn in r²SCAN is often half the real one."], "structure": {"cell": {"a": 3.256, "c": 41.267}, "sites": [["Zn", "3a", 0, 0, 0], ["Zn", "3a", 0, 0, 0.1263], ["Zn", "3a", 0, 0, 0.5225], ["Sc", "3a", 0, 0, 0.2613], ["Ga", "3a", 0, 0, 0.3965], ["O", "3a", 0, 0, 0.0633], ["O", "3a", 0, 0, 0.174], ["O", "3a", 0, 0, 0.3487], ["O", "3a", 0, 0, 0.4445], ["O", "3a", 0, 0, 0.57], ["O", "3a", 0, 0, 0.9527]], "relaxed_in": "r²SCAN", "starting_structure": "a calculated one, made by putting other elements into a structure from the Materials Project or the Crystallography Open Database and relaxing it with the learned potential PET-OMat"}, "values": {"conductivity_W_per_m_K": 8.6, "conductivity_by_axis_W_per_m_K": {"a": 10, "b": 10, "c": 4.9}, "isotopically_pure_conductivity_W_per_m_K": 8.8, "conductivity_in_100_nm_grains_W_per_m_K": 6.1, "conductivity_by_axis_within_one_100_nm_grain_W_per_m_K": {"a": 7.7, "b": 7.7, "c": 2.8}, "frequency_below_which_heat_is_carried_in_100_nm_grains_cm-1": {"50%": 100, "90%": 239}, "percent_of_heat_by_the_lowest_three_branches_in_100_nm_grains": 44, "lattice_thermal_diffusivity_mm2_per_s": 2.6, "isochoric_heat_capacity_MJ_per_m3_K": 3.37, "heat_carriers": {"median_free_path_nm": 29, "median_speed_km_per_s": 2.9, "median_lifetime_ps": 10, "percent_of_heat_capacity_that_carries_half_the_heat": 1.4}, "heat_carriers_along_the_best_direction": {"median_speed_km_per_s": 2.2, "median_lifetime_ps": 8.1, "percent_of_heat_capacity_that_carries_half_the_heat": 1.3}, "heat_carriers_along_the_worst_direction": {"median_speed_km_per_s": 2.5, "median_lifetime_ps": 21, "percent_of_heat_capacity_that_carries_half_the_heat": 0.12}, "frequency_below_which_heat_is_carried_cm-1": {"50%": 78, "90%": 207}, "percent_of_heat_by_frequency_cm-1": {"0 to 50": 28, "50 to 100": 35, "100 to 150": 18, "150 to 200": 7, "200 to 250": 5, "250 to 300": 2, "over 300": 4}, "percent_of_heat_by_branch": {"1": 23, "2": 19, "3": 11, "4": 6, "5": 10, "6": 3, "7 to 33": 27}, "modes_that_carry_the_most_heat": [{"branch": 3, "at": "q = (1/17, 0, 0)", "equivalent_wavevectors": 6, "frequency_cm-1": 47, "speed_km_per_s": 6.3, "lifetime_ps": 32, "percent_of_heat": 5.7}, {"branch": 2, "at": "q = (1/17, 0, 0)", "equivalent_wavevectors": 6, "frequency_cm-1": 22, "speed_km_per_s": 3.0, "lifetime_ps": 84, "percent_of_heat": 3.3}, {"branch": 5, "at": "q = (0, 0, 1)", "equivalent_wavevectors": 2, "frequency_cm-1": 58, "speed_km_per_s": 7.0, "lifetime_ps": 27, "percent_of_heat": 2.8}, {"branch": 1, "at": "q = (1/17, 0, 0)", "equivalent_wavevectors": 6, "frequency_cm-1": 18, "speed_km_per_s": 3.0, "lifetime_ps": 66, "percent_of_heat": 2.7}, {"branch": 5, "at": "q = (0, 1/17, 1)", "equivalent_wavevectors": 6, "frequency_cm-1": 72, "speed_km_per_s": 5.5, "lifetime_ps": 16, "percent_of_heat": 2.2}, {"branch": 5, "at": "q = (1/17, 0, 1)", "equivalent_wavevectors": 6, "frequency_cm-1": 72, "speed_km_per_s": 5.3, "lifetime_ps": 15, "percent_of_heat": 1.9}, {"branch": 2, "at": "q = (0, 1/17, 1)", "equivalent_wavevectors": 6, "frequency_cm-1": 38, "speed_km_per_s": 3.3, "lifetime_ps": 34, "percent_of_heat": 1.8}, {"branch": 1, "at": "q = (1/17, 0, 1)", "equivalent_wavevectors": 6, "frequency_cm-1": 32, "speed_km_per_s": 2.4, "lifetime_ps": 58, "percent_of_heat": 1.6}], "heat_capacity_weighted_anharmonic_linewidth_percent_of_frequency": 3.2, "cubic_forces_at_classical_thermal_displacements_percent_of_harmonic": 26, "four_phonon_percent_of_heat_carrying_phonons_scattering": 14, "tunnelling_percent_of_conductivity": 5}, "ground_state": {"method": "r²SCAN", "program": "dft", "energy_above_hull_meV_per_atom": 24, "magnetic_order": "none"}, "notes_on_the_results": {"notes": ["The conductivity would be 16% higher without four-phonon scattering, and 1% lower in the relaxation-time approximation.", "Our own correction for the longest sound waves, which phono3py's mesh samples poorly, gives 11% of the conductivity.", "The grains' walls are taken to scatter every phonon. The conductivity in grains includes 0.46 W/(m K) of tunnelling, which was calculated again with the walls' scattering added to the modes' widths. The values by axis within one grain include tunnelling.", "Tunnelling isn't calculated again for the mean values without four-phonon scattering and with one isotope of each element, but is held at 0.46 W/(m K).", "By the fitted force constants, the lowest optical mode at Γ is 61 cm⁻¹, moving the atoms mostly perpendicular to c, with 48% of its kinetic energy on Zn (29% on Zn3 and 12% on Zn1), 22% on O, 17% on Sc and 13% on Ga; and the lowest mode of the waves that double the cell, at q = (0, 0, 3/2), is 31 cm⁻¹, moving the atoms mostly perpendicular to c, with 53% of its kinetic energy on Zn (24% on Zn2 and 23% on Zn1), 26% on Ga and 19% on O. Under 40 cm⁻¹ the fit can be off by tens of cm⁻¹, and can hide a weak instability. A mode can be low because its atoms are heavy, so these shares needn't show which atom is held most loosely.", "A separate calculation of its harmonic spectrum, by frozen waves, found no imaginary mode at its own wavevectors."]}, "run_times": {"this_property": ["Drawing of randomly displaced supercells: 2 s on 4 vCPUs (AMD EPYC).", "r²SCAN single point, 132 runs: from 5 s (44 atoms, 4 k-points) to 54 s (55 atoms, 4 k-points) on 4 vCPUs, summing to 34 min.", "r²SCAN DFPT permittivity and Born charges with their ground state (11 atoms, 128 k-points, further k-points of its own for the field's response): 39 s on 4 vCPUs (Intel Xeon 6975P-C).", "phono3py and FourPhonon, phonon Boltzmann transport with three-phonon scattering and randomly sampled four-phonon processes, after a fit of force constants to given forces (11 atoms, 867 three-phonon q-points): 3.9 min on 16 vCPUs (AMD EPYC).", "Together these used 3.3 vCPU-hours."]}}